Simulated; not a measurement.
{"formula": "Ca3Ni6Sb5", "space_group": "Pmmn", "property": "plasma frequency and Fermi velocity", "method": {"name": "r²SCAN", "program": "The DFT code and BoltzTraP2 26.3.1", "known_error": "In our tests on 28 metals, its plasma frequencies missed the measured ones by 13% in the median and were mostly too high, most of all in the magnets Fe and FeSn, at 1.7 and 2.6 times the measured."}, "notes": ["BoltzTraP2 interpolated the bands from 3312 irreducible k-points. The sums over the Fermi surface are at 300 K, without spin–orbit coupling. The plasma frequency is Drude's, unscreened. All electrons are taken to have one mean free path λ, which isn't calculated. Correlations that make electrons heavier are left out."], "values": {"plasma_frequency_eV": 3.02, "rms_fermi_velocity_1e5_m_per_s": 3.43, "resistivity_times_mean_free_path_1e-16_ohm_m2": 19.8, "lowest_plasma_frequency_eV": 1.93, "highest_plasma_frequency_eV": 4.15, "resistivity_times_mean_free_path_along_best_axis_1e-16_ohm_m2": 11.3, "resistivity_times_mean_free_path_along_worst_axis_1e-16_ohm_m2": 42.6}, "structure": {"origin_choice": 2, "cell": {"a": 4.195, "b": 12.578, "c": 10.199}, "sites": [["Ca", "2a", 0.25, 0.25, 0.2463], ["Ca", "4e", 0.25, 0.5833, 0.2535], ["Ni", "2b", 0.25, 0.75, -0.0064], ["Ni", "2b", 0.25, 0.75, 0.5065], ["Ni", "4e", 0.25, 0.0818, 1.0037], ["Ni", "4e", 0.25, 0.57, 0.6148], ["Sb", "2a", 0.25, 0.25, 0.8709], ["Sb", "4e", 0.25, 0.1192, 0.5116], ["Sb", "4e", 0.25, 0.5809, 0.8611]], "relaxed_in": "r²SCAN", "starting_structure": "a calculated one from the Alexandria database"}, "ground_state": {"method": "r²SCAN", "program": "dft", "energy_above_hull_meV_per_atom": 7, "magnetic_order": "none"}, "notes_on_the_results": {"notes": ["The plasma frequency is 4.15 eV along a, 2.53 along b and 1.93 along c, with a root mean square of 3.02. On their own k-mesh, these sums have 0.57 states per eV and atom at the Fermi level.", "The resistivity times λ is 11.3 × 10⁻¹⁶ Ω m² along a, 25.5 along b and 42.6 along c, with a harmonic mean of 19.8."]}, "run_times": {"this_property": ["r²SCAN single point with band energies, 19 runs (28 atoms, 84 k-points): from 22 s (bands at 84 k-points) to 3.8 min (bands at 474 k-points) on 16 vCPUs, summing to 36 min.", "BoltzTraP2, band interpolation and Boltzmann transport, 5 runs (28 atoms, 17 bands): from 3 s (36 irreducible k-points) to 10 s (1,232 irreducible k-points) on 4 vCPUs (AMD EPYC), summing to 25 s.", "BoltzTraP2, band interpolation and Boltzmann transport (28 atoms, 17 bands, 3,312 irreducible k-points): 42 s on 32 vCPUs (AMD EPYC).", "Together these used 10 vCPU-hours."]}}